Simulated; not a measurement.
{"formula": "Sr6TeSe2S3", "space_group": "C2/m", "property": "relaxed structure and formation energy", "method": {"name": "r²SCAN+rVV10", "program": "dft", "known_error": "On compounds with a large volume per atom in our tests, it missed measured formation enthalpies by 0.06 eV per atom and volumes by 1.7% on average. Its competing phases and elements may have used one too. Put on one zero, their energies agreed within 0.13 meV per atom in nine of ten, but about one magnetic run in fifty ended in another state."}, "notes": ["A learned potential took the relaxation's first steps, and DFT finished it. No distortion of lower symmetry was looked for, except any that an order of spins or orbitals brings, so the crystal may be unstable against one.", "The values with spin–orbit coupling rest on a further run, with no atom moved. All the others leave it out.", "The hull is built from a list of measured and predicted phases of these elements, in the same method. Most of those were relaxed by a learned potential and then loosely by DFT, which in a few left the potential's cell as it was.", "A label such as Sr1 counts that element's sites, in the structure's order.", "Our list of phases has no other structure of this formula, so none was compared.", "The gap in r²SCAN+rVV10 is typically 20 to 30% too narrow, by our tests.", "With spin–orbit coupling a gap in r²SCAN+rVV10 is usually too narrow, so it needn't be nearer the real one than the gap without."], "structure": {"cell": {"a": 19.126, "b": 4.38, "c": 8.785, "beta": 103.4}, "sites": [["Sr", "4i", 0.1659, 0, 0.5874], ["Sr", "4i", 0.1728, 0, 0.0819], ["Sr", "4i", 0.4981, 0, 0.2666], ["Te", "2a", 0, 0, 0], ["Se", "4i", 0.3329, 0, 0.6651], ["S", "2c", 0, 0, 0.5], ["S", "4i", 0.3334, 0, 0.1686]], "relaxed_in": "r²SCAN+rVV10", "before_relaxation": {"source": "a calculated one from the Alexandria database", "space_group": "C2/m", "cell": {"a": 19.297, "b": 4.416, "c": 8.865, "beta": 103.42}, "sites": [["Sr", "4i", 0.166, 0, 0.5873], ["Sr", "4i", 0.1728, 0, 0.0816], ["Sr", "4i", 0.4978, 0, 0.2666], ["Te", "2a", 0, 0, 0], ["Se", "4i", 0.333, 0, 0.6654], ["S", "2c", 0, 0, 0.5], ["S", "4i", 0.3332, 0, 0.1688]]}}, "values": {"formation_energy_eV_per_atom": -2.353, "energy_above_hull_meV_per_atom": 27, "cohesive_energy_eV_per_atom": 4.75, "band_gap_eV": 2.25, "gap_is_direct": false, "least_direct_gap_eV": 2.33, "density_g_per_cm3": 4.21, "volume_Å3_per_atom": 29.83, "magnetic_order": "none", "formation_energy_with_spin_orbit_eV_per_atom": -2.351, "band_gap_with_spin_orbit_eV": 2.13, "least_direct_gap_with_spin_orbit_eV": 2.24, "dimensions_of_bonding": 3, "is_polar": false, "nearest_neighbours_Å": {"Sr–S": 2.99, "Sr–Se": 3.11, "Sr–Te": 3.21}, "neighbours": {"Sr1": "3 S (2 at 3.06 and 1 at 3.09 Å) and 3 Se (1 at 3.11 and 2 at 3.12 Å) [SrS₃Se₃ octahedron]", "Sr2": "3 S (1 at 2.99 and 2 at 3.09 Å), 2 Se at 3.14 Å and 1 Te at 3.21 Å [SrS₃Se₂Te octahedron]", "Sr3": "3 S (2 at 2.99 and 1 at 3.07 Å), 1 Se at 3.15 Å and 2 Te at 3.21 Å [SrS₃SeTe₂ octahedron, angles 86 to 94°]", "Te": "6 Sr at 3.21 Å", "Se": "6 Sr at 3.11 to 3.15 Å", "S1": "6 Sr (4 at 2.99 and 2 at 3.09 Å)", "S2": "6 Sr at 2.99 to 3.09 Å"}, "lowest_mixture_of_other_formulas": [{"formula": "SrS", "space_group": "Fm-3m", "share_of_atoms": 0.5, "formation_energy_eV_per_atom": -2.489, "structure_is_from": "the Materials Project"}, {"formula": "SrSe", "space_group": "Fm-3m", "share_of_atoms": 0.333, "formation_energy_eV_per_atom": -2.388, "structure_is_from": "the Materials Project"}, {"formula": "SrTe", "space_group": "Fm-3m", "share_of_atoms": 0.167, "formation_energy_eV_per_atom": -2.04, "structure_is_from": "the Materials Project"}], "energy_above_that_mixture_meV_per_atom": 27}, "notes_on_the_results": {"notes": ["Through its 3 Se and 3 S, Sr1 shares edges with 12 Sr, and corners with 6 Sr (Sr–S/Se–Sr 178 to 180°). Through its 1 Te, 2 Se and 3 S, Sr2 shares edges with 12 Sr, and corners with 6 Sr (Sr–S/Se/Te–Sr 178 to 180°). Through its 2 Te, 1 Se and 3 S, Sr3 shares edges with 12 Sr, and corners with 6 Sr (Sr–S/Se/Te–Sr 178 to 180°).", "The formation energy is relative to fcc Sr (ferromagnetic in r²SCAN+rVV10, unlike the real metal; the moments lower that metal by about 8 meV per Sr atom), trigonal Te, trigonal Se and orthorhombic S₈.", "No moments survive from a start with parallel spins.", "The band gap is indirect, from Γ to the zone-boundary point k = (1, 0, 0). The least direct gap lies at the zone-boundary point k = (1, 0, 0). Here k is in the reciprocal axes of the conventional cell."]}, "run_times": {"relaxation_and_ground_state": ["The learned potential PET-MAD, first guess at the structure, which DFT may not use (12 atoms): 13 s on 4 vCPUs (AMD EPYC).", "r²SCAN+rVV10 single point, 2 runs (12 atoms): 9 s (25 k-points) and 17 s (24 k-points, spin-polarised) on 4 vCPUs (AMD EPYC).", "r²SCAN+rVV10 single point (12 atoms, 120 k-points): 9 s on 16 vCPUs (AMD EPYC).", "r²SCAN+rVV10 relaxation (12 atoms, 24 k-points, 5 steps): 10 s on 16 vCPUs (AMD EPYC).", "r²SCAN+rVV10 single point with band energies, 2 runs (12 atoms, 36 k-points): 7 s (bands at 32 k-points) and 10 s (bands at 64 k-points) on 16 vCPUs (AMD EPYC).", "r²SCAN+rVV10+SOC single point with band energies, 2 runs (12 atoms, 25 k-points): 14 s (bands at 10 k-points) and 18 s (with a search for the band edges over many further k-points) on 16 vCPUs (AMD EPYC).", "Together these used 21 vCPU-minutes."]}}